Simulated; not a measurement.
{"formula": "K2Mn3Br8", "space_group": "C2/m", "property": "magnetic ground state among collinear orders", "method": {"name": "r²SCAN+U+rVV10 (U = 1.7 eV on Mn)", "program": "dft", "known_error": "On oxides and halides with a U in our tests, it told rightly whether a magnet has a net moment or is an antiferromagnet in 158 of 184, missed measured ordered moments by 0.3 μB on average, and gave an order to 10 of 11 that really have none. Its competing phases and elements may have used any of our builds. Put on one zero, their energies agreed within 0.13 meV per atom in nine of ten, but about one magnetic run in fifty ended in another state."}, "notes": ["The moments are spins alone, and a site's is that within a sphere whose radius is about 0.4 of its atom's shortest bond.", "A label such as Mn1 counts that element's sites, in the structure's order.", "In our tests on five chlorides and bromides, the gap in r²SCAN with a U was up to 1.5 eV too narrow."], "caution": "Some of these results are doubtful; see the notes after them.", "values": {"magnetic_order": "antiferromagnetic", "kind_of_order_is_decided_in_this_method": true, "net_moment_μB_per_formula_unit": 0.0, "site_moments_μB": {"Mn1": [4.55, -4.55], "Mn2": [4.55, -4.55], "Br1": [0.05, -0.05], "Br3": [0.04, -0.04]}, "list_of_orders": [{"order": "the ground state's order (spins opposed in all of the Mn2–Mn2 pairs at 3.80 Å, none of the Mn1–Mn2 pairs at 4.01 Å, none of the Mn2–Mn2 pairs at 4.12 Å and half of the Mn1–Mn2 pairs at 7.76 Å)", "energy_meV_per_magnetic_atom": -0.9}, {"order": "spins opposed in none of the Mn2–Mn2 pairs at 3.80 Å, none of the Mn1–Mn2 pairs at 4.01 Å, none of the Mn2–Mn2 pairs at 4.12 Å and all of the Mn1–Mn2 pairs at 7.76 Å", "energy_meV_per_magnetic_atom": -0.2}, {"order": "parallel spins", "energy_meV_per_magnetic_atom": 0}]}, "structure": {"cell": {"a": 15.614, "b": 7.92, "c": 6.884, "beta": 107.55}, "sites": [["K", "4i", 0.2604, 0, 0.8324], ["Mn", "2a", 0, 0, 0], ["Mn", "4h", 0, 0.2603, 0.5], ["Br", "4i", 0.1009, 0, 0.4001], ["Br", "4i", 0.3907, 0, 0.5533], ["Br", "8j", 0.0986, 0.2371, 0.8933]], "relaxed_in": "r²SCAN+U+rVV10 (U = 1.7 eV on Mn)", "starting_structure": "a calculated one from the Alexandria database"}, "ground_state": {"method": "r²SCAN+U+rVV10", "program": "dft", "energy_above_hull_meV_per_atom": 33}, "notes_on_the_results": {"notes": ["By their coarse meshes of k-points, the list's energies can be several meV off.", "Spins are opposed in all of the Mn2–Mn2 pairs at 3.80 Å and in none of the Mn1–Mn2 pairs at 4.01 Å. The spins form (110) layers 1.8 to 3.4 Å apart, three up and three down.", "This is the lowest state found from 12 collinear starts. The list's distances and energies, per Mn, are from rougher runs with fewer k-points, on the structure relaxed from parallel spins. With the full k-points, and relaxed only where that promised a gain, this state lies 0.9 meV per Mn below parallel spins. Relaxing this order promised next to no gain, so its structure is the one to which the parallel start relaxed. The list leaves out further states, from +0.5 up."]}}